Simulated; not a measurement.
{"formula": "MnFeCoSb", "space_group": "F-43m", "property": "orbital make-up of the electronic states", "method": {"name": "r²SCAN, with Löwdin's projections of the states", "program": "our DFT code", "known_error": "In our tests on 61 crystals, our DFT code and VASP agreed within 0.05 eV on a centre and 1 point on a share nine times in ten, but another choice of orbitals often changes a share by 10 to 60% of itself, and typically moves a centre by 0.1 eV, or by 0.3 for an early metal's d and 0.7 for a metal's p."}, "notes": ["Our DFT code projects the states on free atoms' orbitals, made orthogonal by Löwdin's method, and our own script averages over energy, so counts and shares are approximate.", "A shell's centre is the mean energy of the middle 80% of its filled states, over all its element's atoms, and its marks are the means around their 10% and 90% points. Its count includes its share of the bonds, so a formally empty shell has one too.", "Energies are from the Fermi level, and states are counted down to −12 eV, or −17 for Sb 5s and Sb 5p. A shell may have gaps between its marks, so its centre is a mean and needn't be a level. Weight in a distant band can pull a mark far out, and the centre too.", "Densities of states are of both spins, and are converged to about 5%, except beside narrow peaks and in dips. Those at the Fermi level are averaged over about 0.1 eV, so beside a steep edge they take in its tail.", "The rest of the states lies in shells that aren't named, such as most elements' outer s, or in no orbital, as between the atoms. Most metals' empty p shells aren't projected on, so their neighbours' counts and shares take in part of that weight.", "These states are calculated without spin–orbit coupling, which would split Sb 5p.", "The remaining notes are on the crystal's structure and ground state.", "r²SCAN puts the magnetic metals Cr, Fe and Co too low in energy beside many of their compounds, so one that has been made can seem unstable, most of all where that element is among its competing phases.", "r²SCAN can give a metal moments that are too large, or that the real one lacks, and can choose the wrong order."], "caution": "The crystal's structure or ground state is in some doubt; see the notes after the results.", "values": {"filled_shells": {"Mn 3d": {"electrons_per_atom": 5.8, "centre_eV": -2.37, "lower_mark_eV": -4.5, "upper_mark_eV": -1.0}, "Fe 3d": {"electrons_per_atom": 7.2, "centre_eV": -1.46, "lower_mark_eV": -3.8, "upper_mark_eV": -0.4}, "Co 3d": {"electrons_per_atom": 8.1, "centre_eV": -1.83, "lower_mark_eV": -3.9, "upper_mark_eV": -0.6}, "Sb 5s": {"electrons_per_atom": 1.5, "centre_eV": -11.07, "lower_mark_eV": -12.1, "upper_mark_eV": -7.2}, "Sb 5p": {"electrons_per_atom": 3.7, "centre_eV": -5.05, "lower_mark_eV": -6.9, "upper_mark_eV": -2.4}}, "states_at_the_fermi_level_per_eV_per_atom": 0.47, "mean_states_per_eV_per_atom_in_ranges_from_the_fermi_level": {"−1.5 to 0 eV": 1.71, "−0.3 to 0 eV": 0.66, "0 to 0.3 eV": 0.35, "0 to 1.5 eV": 0.24}, "shares_at_the_fermi_level_percent": {"Fe 3d": 48, "Mn 3d": 19, "Co 3d": 17, "Sb 5p": 7, "Sb 5s": 1, "the rest": 8}, "states_at_the_fermi_level_per_eV_per_atom_of_its_element": {"Mn 3d": 0.36, "Fe 3d": 0.89, "Co 3d": 0.32, "Sb 5s": 0.013, "Sb 5p": 0.13}}, "structure": {"cell": {"a": 5.935}, "sites": [["Mn", "4a", 0, 0, 0], ["Fe", "4c", 0.25, 0.25, 0.25], ["Co", "4d", 0.75, 0.75, 0.75], ["Sb", "4b", 0.5, 0.5, 0.5]], "relaxed_in": "r²SCAN", "starting_structure": "a calculated one from the Open Quantum Materials Database"}, "ground_state": {"method": "r²SCAN", "program": "our DFT code", "energy_above_hull_meV_per_atom": 242, "magnetic_order": "ferromagnetic"}, "notes_on_the_results": {"notes": ["Within 1.5 eV of the Fermi level the density of states, per eV and atom and averaged over about 0.1 eV, is highest (2.86) at the lower end of that range. Within 1.5 eV of the Fermi level it is lowest (0.18) at +1.30 eV.", "The remaining notes are on the crystal's structure and ground state.", "A non-collinear magnetic order, of which none was calculated, is likely to be lower."]}, "run_times": {"this_property": ["Our DFT code, r²SCAN single point with density of states (4 atoms, 10×10×10 k-mesh, 19×19×19 k-mesh for the density of states, spin-polarised): 69 s on 4 vCPUs (Intel Xeon)."]}}